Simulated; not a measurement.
{"formula": "Sc4Pd2PtAu", "space_group": "R-3m", "property": "electric field gradients and quadrupole couplings", "method": {"name": "r²SCAN", "program": "our DFT code", "known_error": "These runs use's own PAW data, which differ from the ground state's."}, "notes": ["The gradients are for atoms at rest. Vzz is the tensor's principal value of largest size. A coupling is the size of eQVzz/h, for the isotope's tabulated quadrupole moment Q (Stone, IAEA, INDC(NDS)-0833, 2021). A site's number counts its element's sites in the structure's order.", "Spin–orbit coupling is left out, which can move the gradients at and beside Pt and Au. In our tests it moved some heavy elements' by next to nothing, and Bi's in Bi₂Se₃ by over half.", "We haven't compared a gradient at Pt with measurement, so the known error doesn't cover it."], "caution": "Some of these results are doubtful; see the notes after them.", "structure": {"cell": {"a": 4.684, "c": 22.99}, "sites": [["Sc", "6c", 0, 0, 0.1226], ["Sc", "6c", 0, 0, 0.3731], ["Pd", "6c", 0, 0, 0.2512], ["Pt", "3a", 0, 0, 0], ["Au", "3b", 0, 0, 0.5]], "relaxed_in": "r²SCAN", "starting_structure": "a calculated one from the Alexandria database"}, "values": {"sites": {"Sc1": {"Vzz_1e21_V_per_m2": -0.6, "asymmetry": 0.0, "isotope": "45Sc", "quadrupole_coupling_size_MHz": 3.22, "highest_NQR_line_MHz": 0.69}, "Sc2": {"Vzz_1e21_V_per_m2": 0.61, "asymmetry": 0.0, "isotope": "45Sc", "quadrupole_coupling_size_MHz": 3.23, "highest_NQR_line_MHz": 0.693}, "Pd": {"Vzz_1e21_V_per_m2": -0.36, "asymmetry": 0.0, "isotope": "105Pd", "quadrupole_coupling_size_MHz": 5.75, "highest_NQR_line_MHz": 1.72}, "Pt": {"Vzz_1e21_V_per_m2": 1.46, "asymmetry": 0.0}, "Au": {"Vzz_1e21_V_per_m2": -0.59, "asymmetry": 0.0, "Vzz_axis": "along c (towards a neighbouring Sc)", "isotope": "197Au", "quadrupole_coupling_size_MHz": 7.74, "highest_NQR_line_MHz": 3.87}}}, "ground_state": {"method": "r²SCAN", "program": "our DFT code", "energy_above_hull_meV_per_atom": 3, "magnetic_order": "none"}, "notes_on_the_results": {"notes": ["At Au, a coarser mesh of k-points changes the gradient by 14%.", "By Löwdin's projections in our DFT code, Au's d orbitals hold 9.59 electrons, and dxy + dx²−y² − (dxz + dyz)/2 − dz² is 0.00, with z along the axis of Vzz. These counts move charge from anions to cations, so they compare only between sites with like neighbours, and to about 0.03 electron. A positive imbalance makes Vzz more positive, but uneven p orbitals, which aren't counted, often outweigh it.", "The gradient at Pd and Pt is what is left of large parts that cancel. In our repeats of gradients over 0.3 × 10²¹ V/m² that passed our other checks, our DFT code's and VASP's sizes differed by over a quarter at 3 of 36 sites of Pd.", "The gradient at Au is less sure than the known error says. Those of linear gold(I) were 11 to 38% too small, and those of square-planar gold(III) up to 1.9 mm/s off, most of all where the measured one is near zero.", "At Sc1, Sc2, Pd and Pt, a coarser mesh of k-points may change the gradient by up to a quarter, or by 0.04 × 10²¹ V/m² where it is small."]}, "run_times": {"this_property": ["Our DFT code, r²SCAN single point with electric field gradients (8 atoms, 2,916 k-points): 2.5 min on 4 vCPUs (Intel Xeon).", "Our DFT code, r²SCAN single point with electric field gradients on a coarser k-mesh as a check (8 atoms, 1,372 k-points): 94 s on 4 vCPUs (Intel Xeon).", "Our DFT code, r²SCAN single point (8 atoms, 784 k-points): 25 s on 4 vCPUs (AMD EPYC).", "Together these used 18 vCPU-minutes."]}}